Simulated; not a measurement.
{"formula": "NbWB3", "space_group": "Cmcm", "property": "electric field gradients and quadrupole couplings", "method": {"name": "r²SCAN", "program": "dft", "known_error": "In our tests on 74 crystals, 83 quadrupole couplings of various elements lay typically 10% from the measured ones, and within 25% four times in five, though small ones can be far off."}, "notes": ["The gradients are for atoms at rest. Vzz is the tensor's principal value of largest size. A coupling is the size of eQVzz/h, for the isotope's tabulated quadrupole moment Q (Stone, IAEA, INDC(NDS)-0833, 2021). A site's number counts its element's sites in the structure's order.", "Spin–orbit coupling is left out, which can move the gradients at and beside W. In our tests it moved some heavy elements' by next to nothing, and Bi's in Bi₂Se₃ by over half.", "We haven't compared a gradient at W with measurement, so the known error doesn't cover it."], "caution": "Some of these results are doubtful; see the notes after them.", "values": {"sites": {"Nb": {"Vzz_1e21_V_per_m2": 3.85, "asymmetry": 0.25, "isotope": "93Nb", "quadrupole_coupling_size_MHz": 29.8, "highest_NQR_line_MHz": 4.94}, "W": {"Vzz_1e21_V_per_m2": 9.74, "asymmetry": 1.0}, "B1": {"Vzz_1e21_V_per_m2": -0.33, "asymmetry": 0.51, "Vzz_axis": "along a", "isotope": "11B", "quadrupole_coupling_size_MHz": 0.326, "highest_NQR_line_MHz": 0.17}, "B2": {"Vzz_1e21_V_per_m2": 0.1, "asymmetry": 0.08, "Vzz_axis": "along b (towards a neighbouring B)", "isotope": "11B", "quadrupole_coupling_size_MHz": 0.099, "highest_NQR_line_MHz": 0.05}, "B3": {"Vzz_1e21_V_per_m2": -0.3, "asymmetry": 0.69, "Vzz_axis": "along a", "isotope": "11B", "quadrupole_coupling_size_MHz": 0.294, "highest_NQR_line_MHz": 0.159}}}, "structure": {"cell": {"a": 3.247, "b": 19.192, "c": 3.101}, "sites": [["Nb", "4c", 0, 0.0713, 0.25], ["W", "4c", 0, 0.7976, 0.25], ["B", "4c", 0, 0.3819, 0.25], ["B", "4c", 0, 0.4768, 0.25], ["B", "4c", 0, 0.6701, 0.25]], "relaxed_in": "r²SCAN", "starting_structure": "a calculated one, made by putting other elements into a structure from the Materials Project or the Crystallography Open Database and relaxing it with the learned potential PET-OMat"}, "ground_state": {"method": "r²SCAN", "program": "dft", "energy_above_hull_meV_per_atom": 0, "magnetic_order": "none"}, "notes_on_the_results": {"notes": ["By Löwdin's projections, B1's p orbital along the axis of Vzz holds 0.93 electrons, and the two across it 0.84 each on average; B2's p orbital along the axis of Vzz holds 0.84 electrons, and the two across it 0.88 each on average; B3's p orbital along the axis of Vzz holds 0.93 electrons, and the two across it 0.86 each on average. These counts move charge from anions to cations, so they compare only between sites with like neighbours, and to about 0.03 electron. In our tests an imbalance of under 0.2 electron followed the gradient poorly.", "At Nb and W, a coarser mesh of k-points may change the gradient by up to a quarter, or by 0.04 × 10²¹ V/m² where it is small.", "Where the asymmetry is near 1, Vzz's sign and axis say little."]}, "run_times": {"this_property": ["r²SCAN single point with electric field gradients, 2 runs (10 atoms): 9 s (1,920 k-points) and 18 s (3,888 k-points) on 16 vCPUs (AMD EPYC).", "r²SCAN single point (10 atoms, 900 k-points): 18 s on 4 vCPUs (AMD EPYC).", "Together these used 8.4 vCPU-minutes."]}}